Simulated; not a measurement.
{"formula": "ZnInGeAs3", "space_group": "Cm", "property": "phonon spectrum", "method": {"name": "harmonic phonons by finite displacements in r²SCAN+rVV10", "program": "The DFT code for the forces and phonopy 4.13 for the dynamical matrices, with our own scripts for the force constants, their interpolation and the sums", "known_error": "In our tests on crystals that r²SCAN makes metals without moments, the entropy at 298 K was typically 2% from the measured one and at worst 13% too low (13 crystals), the highest optical frequency at Γ, without any longitudinal shift, typically 4% and at worst 14% (14), and the zone's boundary wasn't tested. Those tests had phonopy's usual interpolation, and not this one, which hasn't been tested against measurement. It's least sure for the softest sound waves, which it can make too stiff or too soft, and so for the displacements, above all in layers, chains or molecules."}, "notes": ["The force constants are from frozen waves at 6 distinct wavevectors, on a superlattice that is at least 8 Å across.", "The electrons are smeared by 0.15 eV, which weakens any anomaly that comes from the Fermi surface.", "On a superlattice under 10 Å across the displacements may be off by 5% or more, since it has few of the long waves on which they rest.", "The sums over the modes are given whether or not the crystal survives to each temperature, and leave out anharmonicity, thermal expansion and the electrons' part.", "The k-points can move a metal's low modes far: in our tests a denser mesh raised one by half in one metal, and made a large imaginary one real in another.", "An instability that the Fermi surface causes between the calculated wavevectors could be missed, as could a weak one to a uniform strain.", "The Debye temperature is that of a Debye spectrum with the same mean frequency, and can lie far from the usual one, which rests on the sound waves.", "Wavevectors q are in the reciprocal axes of the conventional cell."], "caution": "Some of these results are doubtful; see the notes after them.", "structure": {"cell": {"a": 13.531, "b": 4.082, "c": 5.804, "beta": 115.29}, "sites": [["Zn", "2a", 0, 0, 0], ["In", "2a", 0.3321, 0, 0.3172], ["Ge", "2a", 0.662, 0, 0.6373], ["As", "2a", 0.1545, 0, 0.8793], ["As", "2a", 0.5065, 0, 0.229], ["As", "2a", 0.8328, 0, 0.5982]], "relaxed_in": "r²SCAN+rVV10", "starting_structure": "a calculated one from the Alexandria database"}, "values": {"has_imaginary_modes": false, "highest_frequency_cm-1": 281, "optical_frequencies_at_gamma_cm-1": [55, 78, 93, 98, 166, 169, 191, 208, 218, 228, 229, 233, 254, 272, 276], "frequencies_at_zone_boundary_cm-1": {"q = (1, 0, 0)": [41, 51, 61, 66, 70, 74, 107, 115, 191, 209, 214, 218, 225, 229, 232, 253, 276, 281], "q = (1, 0, 1/2)": [44, 52, 54, 64, 67, 75, 121, 130, 178, 212, 217, 218, 227, 231, 232, 253, 275, 281], "q = (0, 0, 1/2)": [46, 50, 53, 66, 68, 73, 123, 132, 176, 210, 218, 218, 227, 229, 233, 254, 275, 280], "q = (1/2, 1/2, 1/2)": [48, 52, 69, 84, 93, 97, 157, 174, 185, 193, 202, 217, 226, 226, 237, 242, 254, 278], "q = (1/2, 1/2, 0)": [59, 61, 69, 81, 85, 93, 146, 155, 197, 205, 211, 220, 223, 227, 234, 243, 254, 279]}, "dispersion_cm-1": {"(ζ, 0, 0)": {"ζ = 0": [0, 0, 0, 55, 78, 93, 98, 166, 169, 191, 208, 218, 228, 229, 233, 254, 272, 276], "ζ = 1/4*": [14, 20, 30, 55, 77, 88, 96, 158, 176, 193, 211, 218, 228, 228, 233, 254, 272, 276], "ζ = 1/2*": [27, 38, 54, 58, 74, 79, 90, 146, 183, 198, 217, 218, 225, 229, 233, 254, 273, 278], "ζ = 3/4*": [37, 52, 54, 67, 72, 80, 88, 131, 189, 204, 218, 219, 222, 229, 233, 253, 275, 280], "ζ = 1": [41, 51, 61, 66, 70, 74, 107, 115, 191, 209, 214, 218, 225, 229, 232, 253, 276, 281]}, "(0, ζ, 0)": {"ζ = 0": [0, 0, 0, 55, 78, 93, 98, 166, 169, 191, 208, 218, 228, 229, 233, 254, 272, 276], "ζ = 1/4*": [40, 46, 67, 82, 84, 91, 105, 177, 181, 188, 199, 224, 226, 228, 235, 251, 262, 277], "ζ = 1/2*": [60, 61, 68, 79, 82, 95, 143, 175, 177, 207, 214, 220, 224, 227, 233, 242, 254, 279], "ζ = 3/4*": [55, 59, 59, 66, 75, 104, 134, 141, 179, 200, 215, 222, 226, 229, 231, 251, 264, 280], "ζ = 1": [41, 51, 61, 66, 70, 74, 107, 115, 191, 209, 214, 218, 225, 229, 232, 253, 276, 281]}, "(0, 0, ζ)": {"ζ = 0": [0, 0, 0, 55, 78, 93, 98, 166, 169, 191, 208, 218, 228, 229, 233, 254, 272, 276], "ζ = 1/8*": [18, 21, 35, 54, 76, 90, 94, 165, 171, 192, 211, 218, 228, 228, 234, 254, 272, 276], "ζ = 1/4*": [34, 40, 52, 67, 73, 79, 87, 164, 169, 198, 218, 218, 227, 229, 233, 254, 273, 278], "ζ = 3/8*": [44, 51, 54, 61, 70, 78, 102, 149, 174, 205, 218, 220, 226, 229, 233, 254, 274, 279], "ζ = 1/2": [46, 50, 53, 66, 68, 73, 123, 132, 176, 210, 218, 218, 227, 229, 233, 254, 275, 280]}}, "density_of_states": {"bin_width_cm-1": 20, "percent_of_modes": [0, 1, 11, 12, 8, 3, 2, 4, 7, 4, 10, 20, 8, 8, 1]}, "mean_frequency_cm-1": 166, "mean_frequency_by_element_cm-1": {"Zn": 151, "In": 124, "Ge": 186, "As": 177}, "debye_temperature_of_the_mean_frequency_K": 318, "widest_gap_cm-1": 0, "zero_point_energy_meV_per_atom": 30.8, "vibrational_free_energy_meV_per_atom": {"50 K": 30, "100 K": 25, "200 K": 5, "298 K": -27, "600 K": -166, "1000 K": -410}, "vibrational_entropy_J_per_K_mol_atoms": {"50 K": 4.8, "100 K": 12.8, "200 K": 26.1, "298 K": 35.1, "600 K": 52.0, "1000 K": 64.6}, "isochoric_heat_capacity_J_per_K_mol_atoms": {"50 K": 7.9, "100 K": 15.7, "200 K": 21.8, "298 K": 23.4, "600 K": 24.5, "1000 K": 24.8}, "isochoric_specific_heat_at_298_K_J_per_g_K": 0.294, "mean_on_site_force_constant_N_per_m": {"Zn": 108, "In": 139, "Ge": 176, "As": 163}, "rms_displacement_along_one_axis_at_298_K_Å": {"Zn": 0.113, "In": 0.108, "Ge": 0.094, "As": 0.097}, "rms_displacement_along_one_axis_at_0_K_Å": {"Zn": 0.048, "In": 0.041, "Ge": 0.042, "As": 0.042}, "rms_displacement_by_axis_at_298_K_Å": {"Zn": {"a": 0.114, "b": 0.113, "c": 0.114}, "In": {"a": 0.105, "b": 0.111, "c": 0.107}, "Ge": {"a": 0.093, "b": 0.094, "c": 0.097}, "As": {"a": 0.095, "b": 0.1, "c": 0.097}}}, "ground_state": {"method": "r²SCAN+rVV10", "program": "dft", "energy_above_hull_meV_per_atom": 26, "magnetic_order": "none"}, "notes_on_the_results": {"notes": ["For the interpolation, each force constant is shared among its pair's periodic images, with weights that fall as the seventh power of their distance, and the shares are then adjusted to meet Born and Huang's conditions of rotational invariance and zero stress. That leaves the modes at the superlattice's own wavevectors as they were calculated.", "The zone's boundary is listed only where a wave doubles the cell. The softest mode there has 43% of its kinetic energy on In and 41% on As, and moves the atoms mostly along b.", "The spectrum has no gap wider than 6 cm⁻¹.", "It's calculated as a metal, without LO–TO splitting, so if the real crystal has a gap, the top of each band of modes may be too low.", "The dispersion's lines are in the reciprocal axes of the conventional cell, and run from Γ up to the wave that doubles the primitive cell. A point with * is interpolated, which is least sure for the lowest branches, and can make a real mode imaginary, or an imaginary one real. On a superlattice under 10 Å across, a low mode with * can be off by half or more, as one was in our test of HfVGe.", "The remaining notes are on the crystal's structure and ground state.", "The ground state's bands, in r²SCAN+rVV10, touch or overlap only slightly, and that functional can close a real gap."]}, "run_times": {"this_property": ["r²SCAN+rVV10 single point, 97 runs: from 13 s (6 atoms, 576 k-points) to 88 s (12 atoms, 288 k-points) on 16 vCPUs, summing to 48 min.", "phonopy, phonon spectrum and thermal properties from given force constants (6 atoms): 2 s on 4 vCPUs (AMD EPYC).", "phonopy, phonon spectrum and thermal properties from given force constants (6 atoms): 2 s on 1 vCPU (Intel Xeon).", "phonopy, phonon density of states from given force constants (6 atoms): 1 s on 1 vCPU (Intel Xeon).", "phonopy, phonon dispersion from given force constants (6 atoms): 1 s on 1 vCPU (Intel Xeon).", "Together these used 13 vCPU-hours."]}}